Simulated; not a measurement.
{"material": "amorphous Hf₄₅Si₂₈Mg₁₈Ti₉ oxide", "family": "amorphous high-κ oxides", "design": {"base": "Hf", "second": "Ti", "second_percent": 9, "third": "Si", "third_percent": 28, "fourth": "Mg", "fourth_percent": 18, "nitrogen": 0}, "nominal_atomic_percent": {"Hf": 15.96, "Mg": 6.38, "O": 64.54, "Si": 9.93, "Ti": 3.19}, "method": "One cell of this glass, which learned potentials quenched from the melt and DFT then relaxed. One cell's values scatter about the glass's. Springs kept the hot anions from pairing. So fast a quench leaves more disorder than a real glass has, and the composition may really crystallise or unmix. VASP then calculated the cells in r²SCAN+rVV10 at one k-point, without spin. A learned potential proposes how the ions follow a strain or a field, and directions in which it slides are pinned. That can leave one cell's modulus a fifth too high. The moduli are Voigt's averages, an upper bound. Neighbours are counted within 1.32 times the cation's usual distance to its three nearest anions, and their means are over the cations. The mean bond length averages each kind of bond's median. The formation energy is from the elements' crystals and molecules, with no correction. The electrons' responses are plain r²SCAN's. The spectrum is of independent electrons on a finer mesh, with the empty bands raised by HSE06's shift. Tauc's line is fitted where α is 30,000 to 200,000 per cm, and no gap is given where it ends well below the cells' lowest transitions. The index is at 633 nm, from ε∞ in a finite field, with that spectrum's dispersion.", "check_against_measurements": {"summary": "Against measurements on dense films and bulk glasses of oxides and oxynitrides, this method's mean error, and its root-mean-square error in a change, were: density 1% low and 5% (45 cases); Young's modulus 18% low and 21% (29 cases); index 1% high and 3% (34 cases); dielectric constant κ 3% low and 37% (76 cases); Tauc gap 13% low and 23% (31 cases, and 1 with no value). Over amorphous materials of all sorts, they were 1% high and 2% for 50 bond lengths, and 1% high and 13% for 53 coordination numbers. No formation energy or thermal conductivity was compared.", "properties": {"density": {"bar": "met", "least_change_taken_as_resolved": "12%"}, "Young's modulus": {"bar": "missed, with an error in a change of 21% (23% among films), against a bar of 11% and 64% for predicting no change", "least_change_taken_as_resolved": "26%"}, "refractive index": {"bar": "missed, with an error in a change of 4.1% among films, against a bar of 3.5% and 19% for predicting no change", "least_change_taken_as_resolved": "7%"}, "dielectric constant κ": {"bar": "missed, with an error in a change of 37% (45% among films), against a bar of 15% and 90% for predicting no change", "least_change_taken_as_resolved": "57%"}, "Tauc gap": {"bar": "missed, with an error in a change of 23%, against a bar of 9% and 39% for predicting no change", "least_change_taken_as_resolved": "26%"}, "mean bond length": {"bar": "missed, with an error in a change of 2.7% among films, against a bar of 2% and 22% for predicting no change", "least_change_taken_as_resolved": "4%"}, "mean coordination number": {"bar": "missed, with an error in a change of 13% (15% among films), against a bar of 10% and 69% for predicting no change", "least_change_taken_as_resolved": "17%"}}}, "atoms_in_the_cell": {"Hf": 16, "Mg": 6, "O": 64, "Si": 10, "Ti": 3}, "density_g_per_cm3": 5.949, "youngs_modulus_gpa": 125.197, "mean_coordination": 5.314, "mean_bond_length_angstrom": 1.967, "formation_energy_ev_per_atom": -3.37, "bulk_modulus_gpa": 98.863, "shear_modulus_gpa": 48.566, "failures": [], "structure_from_the_learned_potential": {"cubic_cell_side_angstrom": 10.785, "positions_angstrom": {"Hf": [[1.996, 9.001, 5.045], [4.231, 7.606, 8.119], [5.181, 6.756, 2.718], [5.611, 10.55, 9.35], [5.304, 2.484, 6.466], [8.667, 6.018, 2.315], [8.548, 3.375, 10.194], [7.204, 8.602, 7.415], [10.09, 6.959, 5.795], [9.297, 2.832, 2.327], [1.501, 0.726, 2.479], [0.454, 3.693, 4.723], [8.302, 8.905, 3.804], [3.262, 4.165, 2.338], [6.523, 5.492, 5.665], [1.422, 5.574, 7.946]], "Mg": [[4.612, 1.247, 1.872], [7.12, 0.882, 4.405], [3.024, 5.913, 4.991], [1.088, 6.939, 2.897], [8.355, 8.747, 0.175], [6.668, 5.267, 8.722]], "O": [[0.72, 2.143, 6.018], [5.243, 9.362, 6.835], [0.395, 5.088, 6.132], [0.039, 9.212, 5.733], [7.349, 1.713, 6.286], [1.312, 7.103, 4.903], [2.172, 4.657, 0.693], [6.533, 3.535, 9.98], [5.139, 6.186, 9.405], [10.327, 8.389, 10.606], [1.908, 8.714, 2.92], [3.978, 3.666, 9.741], [5.843, 8.595, 9.087], [9.061, 0.066, 4.335], [7.311, 10.605, 8.074], [3.277, 10.6, 1.895], [8.27, 4.257, 1.298], [2.694, 2.249, 2.089], [8.466, 5.733, 5.689], [2.728, 6.584, 9.343], [7.016, 10.262, 0.013], [1.049, 9.929, 9.211], [4.679, 5.412, 1.22], [3.69, 9.881, 9.142], [10.507, 3.401, 0.524], [7.616, 2.601, 3.471], [2.245, 4.145, 4.124], [2.15, 8.618, 0.431], [4.455, 8.297, 1.739], [10.611, 6.918, 7.805], [0.337, 5.512, 9.837], [9.72, 7.393, 3.606], [9.749, 4.425, 3.549], [9.613, 0.479, 7.008], [5.121, 3.143, 2.4], [8.582, 5.127, 9.209], [5.112, 0.806, 5.237], [0.041, 5.821, 1.666], [6.137, 6.866, 7.162], [6.384, 0.55, 2.442], [8.388, 7.965, 8.884], [3.118, 6.232, 6.931], [0.554, 10.636, 0.974], [5.002, 6.444, 4.692], [8.539, 6.806, 0.5], [3.102, 6.163, 2.986], [5.32, 1.703, 8.387], [6.808, 5.16, 3.22], [6.114, 4.221, 7.185], [3.352, 2.802, 6.459], [6.603, 9.666, 4.641], [5.069, 1.344, 10.749], [8.549, 2.094, 8.718], [8.45, 8.303, 5.859], [2.517, 9.018, 7.116], [3.933, 9.245, 4.587], [2.207, 0.876, 7.735], [1.419, 0.089, 4.419], [0.119, 2.083, 3.269], [8.394, 1.579, 0.923], [8.509, 9.826, 1.931], [7.172, 7.528, 2.804], [1.518, 3.573, 8.123], [5.683, 3.669, 4.821]], "Si": [[7.525, 0.238, 1.368], [8.216, 1.095, 7.507], [0.561, 4.821, 0.501], [5.149, 9.956, 5.318], [1.951, 2.365, 7.138], [3.024, 9.008, 1.751], [0.788, 9.393, 10.717], [6.348, 3.597, 3.335], [5.205, 2.631, 9.767], [2.337, 10.155, 8.289]], "Ti": [[10.482, 0.192, 5.444], [3.836, 5.414, 10.327], [9.556, 6.755, 9.561]]}}, "structure_relaxed_by_dft": {"cubic_cell_side_angstrom": 10.75, "positions_angstrom": {"Hf": [[2.025, 8.948, 5.041], [4.179, 7.595, 8.13], [5.141, 6.727, 2.654], [5.553, 10.492, 9.257], [5.34, 2.545, 6.465], [8.62, 6.007, 2.283], [8.585, 3.328, 10.185], [7.118, 8.668, 7.245], [10.066, 6.914, 5.748], [9.279, 2.806, 2.352], [1.498, 0.695, 2.474], [0.474, 3.65, 4.73], [8.272, 8.877, 3.81], [3.255, 4.124, 2.318], [6.46, 5.546, 5.635], [1.417, 5.542, 7.925]], "Mg": [[4.615, 1.195, 1.898], [7.137, 0.902, 4.428], [2.992, 5.865, 4.955], [1.088, 6.91, 2.866], [8.172, 8.663, 0.103], [6.7, 5.198, 8.799]], "O": [[0.791, 2.111, 6.022], [5.159, 9.719, 7.011], [0.384, 5.042, 6.136], [0.067, 9.203, 5.655], [7.344, 1.723, 6.306], [1.309, 7.054, 4.869], [2.167, 4.617, 0.678], [6.555, 3.48, 9.984], [5.145, 6.155, 9.326], [10.155, 8.398, 10.463], [1.938, 8.683, 2.926], [3.992, 3.639, 9.706], [5.867, 8.542, 9.025], [9.038, 0.076, 4.272], [7.388, 10.558, 8.098], [3.247, 10.542, 1.814], [8.263, 4.22, 1.311], [2.671, 2.22, 2.092], [8.408, 5.731, 5.635], [2.73, 6.559, 9.336], [6.944, 10.233, 0.001], [0.996, 9.954, 9.193], [4.694, 5.345, 1.192], [3.636, 9.734, 9.205], [10.493, 3.374, 0.54], [7.6, 2.604, 3.486], [2.244, 4.113, 4.108], [1.994, 8.534, 0.434], [4.398, 8.23, 1.612], [10.601, 6.92, 7.762], [0.345, 5.507, 9.788], [9.683, 7.391, 3.571], [9.761, 4.405, 3.54], [9.626, 0.489, 6.922], [5.11, 3.097, 2.405], [8.608, 5.06, 9.188], [5.115, 0.935, 5.117], [0.016, 5.824, 1.63], [5.92, 7.051, 6.928], [6.392, 0.463, 2.5], [8.266, 7.78, 8.675], [3.078, 6.221, 6.903], [0.471, 10.586, 1.001], [4.909, 6.364, 4.591], [8.41, 6.771, 0.487], [3.046, 6.128, 2.906], [5.353, 1.712, 8.357], [6.777, 5.16, 3.156], [6.104, 4.307, 7.186], [3.385, 2.828, 6.475], [6.65, 9.652, 4.963], [5.03, 1.307, 10.724], [8.619, 2.081, 8.695], [8.507, 8.265, 5.844], [2.485, 8.972, 7.123], [3.989, 9.234, 4.683], [2.309, 0.871, 7.764], [1.512, 0.084, 4.413], [0.11, 2.016, 3.331], [8.372, 1.542, 0.956], [8.468, 9.709, 1.89], [7.087, 7.544, 2.872], [1.53, 3.545, 8.141], [5.688, 3.708, 4.813]], "Si": [[7.506, 0.187, 1.368], [8.247, 1.084, 7.5], [0.563, 4.812, 0.484], [5.122, 10.082, 5.412], [1.997, 2.347, 7.157], [2.972, 8.951, 1.676], [0.673, 9.372, 10.671], [6.334, 3.597, 3.32], [5.215, 2.594, 9.761], [2.322, 10.103, 8.307]], "Ti": [[10.49, 0.213, 5.367], [3.845, 5.383, 10.278], [9.514, 6.759, 9.436]]}}, "run_times": ["melt and quench on the learned potential PET-MAD-S 1.6, 6 runs (99 to 102 atoms): 6,071 to 7,153 s each on 4 vCPUs (AMD EPYC).", "r²SCAN+rVV10 relaxation in VASP, 6 runs (99 to 102 atoms): 439 to 890 s each on 16 vCPUs (AMD EPYC, Intel Xeon).", "r²SCAN response to a field in VASP, 4 runs (99 to 102 atoms): 1,162 to 1,706 s each on 16 vCPUs (AMD EPYC).", "r²SCAN+rVV10 force constants in VASP, 4 runs (99 to 102 atoms): 535 to 896 s each on 16 vCPUs (AMD EPYC, Intel Xeon).", "r²SCAN+rVV10 elastic constants in VASP, 6 runs (99 to 102 atoms): 826 to 1,678 s each on 16 vCPUs (AMD EPYC, Intel Xeon).", "HSE06 levels in VASP, 4 runs (99 to 102 atoms): 123 to 163 s each on 16 vCPUs (AMD EPYC, Intel Xeon).", "r²SCAN optical spectrum in VASP, 4 runs (99 to 102 atoms): 444 to 852 s each on 16 vCPUs (AMD EPYC, Intel Xeon)."]}